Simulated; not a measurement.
{"formula": "BiAl(PO4)2", "space_group": "C2/m", "property": "elastic stiffness", "method": {"name": "r²SCAN, from the stresses under strains of about 1% with the atoms relaxed, at 0 K", "program": "dft", "known_error": "In our tests of r²SCAN on semiconductors and insulators without moments, the bulk modulus was typically 6% from the measured one (167 crystals), and the shear modulus 4%, mostly too high (57)."}, "notes": ["The constants are the independent ones, in Voigt's notation, with x along a and y in the plane of a and b.", "The first three moduli are a polycrystal's, as Hill's means of Reuss's and Voigt's bounds, and they give the sound speeds and the Debye temperature. The hydrostatic bulk modulus is a single crystal's, in the limit of zero pressure. The minimum conductivity is Cahill's estimate of what vibrations alone would carry in the same solid fully disordered, at high temperature, and isn't the crystal's.", "An elastically stable crystal can still have unstable vibrations.", "The values leave out spin–orbit coupling.", "The remaining notes are on the crystal's structure and ground state.", "With spin–orbit coupling a gap in r²SCAN is usually too narrow, so it needn't be nearer the real one than the gap without."], "values": {"bulk_modulus_GPa": 109, "shear_modulus_GPa": 69.4, "young_modulus_GPa": 172, "poisson_ratio": 0.24, "elastically_stable": true, "elastic_constants_GPa": {"C11": 158, "C12": 72.3, "C13": 50.5, "C22": 280, "C23": 81.8, "C33": 197, "C44": 87.5, "C55": 67.2, "C66": 64.9, "C15": -35.2, "C25": -17.6, "C35": 2.8, "C46": -7.2}, "density_g_per_cm3": 5.04, "hydrostatic_bulk_modulus_GPa": 101, "bulk_modulus_bounds_GPa": [101, 116], "shear_modulus_bounds_GPa": [66.2, 72.7], "universal_anisotropy_index": 0.64, "bulk_over_shear_modulus": 1.56, "young_moduli_along_x_y_z_GPa": [119, 227, 164], "linear_compressibilities_along_x_y_z_per_TPa": [5.35, 1.5, 3.03], "longitudinal_sound_speed_km_per_s": 6.32, "transverse_sound_speed_km_per_s": 3.71, "mean_sound_speed_km_per_s": 4.11, "debye_temperature_K": 540, "minimum_lattice_thermal_conductivity_W_per_m_K": 1.5}, "structure": {"cell": {"a": 7.886, "b": 5.163, "c": 6.901, "beta": 92.34}, "sites": [["Bi", "2a", 0, 0, 0], ["Al", "2c", 0, 0, 0.5], ["P", "4i", 0.3592, 0, 0.7198], ["O", "4i", 0.2253, 0, 0.5594], ["O", "4i", 0.2951, 0, 0.9269], ["O", "8j", 0.0282, 0.2534, 0.2973]], "relaxed_in": "r²SCAN", "starting_structure": "a calculated one from the Alexandria database"}, "ground_state": {"method": "r²SCAN", "program": "dft", "energy_above_hull_meV_per_atom": 24, "magnetic_order": "none"}, "notes_on_the_results": {"notes": ["The remaining notes are on the crystal's structure and ground state.", "Without spin–orbit coupling, a wide gap in r²SCAN of an oxide of Bi is typically within about 10% of the measured edge of absorption."]}, "run_times": {"this_property": ["r²SCAN relaxation in a fixed cell for the elastic constants, 9 runs (12 atoms, 144 k-points): from 5 s (2 steps) to 23 s (6 steps) on 16 vCPUs (AMD EPYC), summing to 1.9 min."]}}